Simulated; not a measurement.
{"formula": "Gd2SiO5", "space_group": "P2_1/c", "property": "phonon spectrum", "method": {"name": "harmonic phonons by finite displacements in r²SCAN", "program": "The DFT code for the forces and phonopy 4.13 for the interpolation, with our own scripts for the force constants and sums", "known_error": "In our tests of r²SCAN on magnetic insulators, mostly with a U, the highest optical frequency at Γ, without any longitudinal shift, was typically 1% from the measured one and at worst 35% (17 crystals), and the entropy, which lacks the spins' part, up to 22% too low (4)."}, "notes": ["The force constants are from frozen waves at 8 distinct wavevectors, on a superlattice that is at least 13 Å across.", "The LO–TO splitting is from Born charges and ε∞ found by perturbation theory with PBEsol, on the crystal as relaxed in PBEsol, so the longitudinal modes and the highest frequency are less sure than the rest.", "The optical frequencies at Γ are without the shift of the longitudinal modes.", "The sums over the modes are given whether or not the crystal survives to each temperature, and leave out anharmonicity, thermal expansion and the spins' part.", "An instability between the calculated wavevectors could be missed, as could a weak one to a uniform strain.", "The Debye temperature is that of a Debye spectrum with the same mean frequency, and can lie far from the usual one, which rests on the sound waves.", "The dispersion's lines are in the reciprocal axes of the conventional cell, and run from Γ up to the wave that doubles the primitive cell. A point with * is interpolated, which is least sure for the lowest branches, and can make a real mode imaginary. At ζ = 0 the longitudinal modes have their shift for that direction. Only the lowest and the highest modes are listed, and … stands for the rest.", "Wavevectors q are in the reciprocal axes of the conventional cell.", "The remaining notes are on the crystal's structure and ground state.", "The gap in r²SCAN is typically 20 to 30% too narrow, by our tests.", "r²SCAN can choose the wrong magnetic order, or give one to a crystal that really has none."], "caution": "The crystal's structure or ground state is in some doubt; see the notes after the results.", "values": {"has_imaginary_modes": false, "highest_frequency_cm-1": 1061, "optical_frequencies_at_gamma_cm-1": [68, 71, 88, 90, 92, 93, 97, 99, 106, 106, 110, 112, 117, 132, 136, 139, 144, 146, 160, 170, 171, 175, 178, 179, 183, 184, 203, 207, 216, 220, 224, 226, 226, 233, 247, 248, 253, 258, 272, 274, 274, 280, 288, 294, 308, 334, 338, 343, 348, 356, 362, 373, 377, 385, 387, 401, 401, 409, 437, 438, 440, 447, 458, 478, 479, 482, 487, 490, 522, 524, 531, 537, 540, 553, 560, 563, 572, 850, 853, 855, 862, 868, 869, 876, 883, 928, 931, 931, 947, 998, 1020, 1028, 1028], "highest_longitudinal_frequency_at_gamma_cm-1": 1047, "frequencies_at_zone_boundary_cm-1": {"q = (1/2, 0, 0)": [43, 57, 64, 68, 72, 80, 89, 95, 98, 99, 104, 106, 106, 110, 117, 119, 129, 132, 136, 138, 139, 163, 163, 168, 171, 172, 179, 189, 192, 198, 199, 203, 207, 221, 231, 246, 253, 259, 262, 262, 263, 270, 271, 280, 286, 288, 301, 319, 332, 333, 345, 349, 351, 371, 378, 379, 380, 397, 404, 410, 428, 434, 436, 438, 462, 467, 470, 480, 481, 483, 515, 520, 525, 543, 544, 547, 550, 563, 565, 569, 855, 855, 856, 858, 868, 871, 876, 888, 926, 932, 951, 972, 999, 1022, 1027, 1048], "q = (1/2, 1/2, 0)": [46, 46, 77, 77, 83, 83, 89, 89, 99, 99, 110, 110, 114, 114, 125, 125, 131, 131, 142, 142, 150, 150, 156, 156, 178, 178, 189, 189, 191, 191, 207, 207, 209, 209, 228, 228, 251, 251, 256, 256, 271, 271, 277, 277, 293, 293, 300, 300, 337, 337, 350, 350, 372, 372, 383, 383, 389, 389, 396, 396, 412, 412, 431, 431, 462, 462, 479, 479, 489, 489, 512, 512, 532, 532, 548, 548, 559, 559, 573, 573, 854, 854, 865, 865, 867, 867, 880, 880, 928, 928, 943, 943, 1002, 1002, 1060, 1060], "q = (0, 1/2, 1/2)": [51, 51, 72, 72, 84, 84, 85, 85, 103, 103, 106, 106, 110, 110, 119, 119, 149, 149, 153, 153, 160, 160, 164, 164, 171, 171, 184, 184, 198, 198, 199, 199, 211, 211, 234, 234, 251, 251, 258, 258, 266, 266, 283, 283, 286, 286, 297, 297, 342, 342, 345, 345, 365, 365, 369, 369, 396, 396, 402, 402, 418, 418, 418, 418, 473, 473, 478, 478, 487, 487, 514, 514, 532, 532, 548, 548, 559, 559, 568, 568, 857, 857, 870, 870, 875, 875, 879, 879, 931, 931, 942, 942, 1005, 1005, 1045, 1045], "q = (1/2, 1/2, 1/2)": [61, 61, 77, 77, 87, 87, 88, 88, 98, 98, 108, 108, 121, 121, 131, 131, 139, 139, 149, 149, 160, 160, 168, 168, 168, 168, 178, 178, 195, 195, 198, 198, 220, 220, 228, 228, 239, 239, 252, 252, 267, 267, 278, 278, 291, 291, 302, 302, 346, 346, 346, 346, 365, 365, 377, 377, 390, 390, 403, 403, 419, 419, 427, 427, 458, 458, 477, 477, 494, 494, 502, 502, 542, 542, 547, 547, 557, 557, 571, 571, 862, 862, 866, 866, 873, 873, 878, 878, 936, 936, 940, 940, 1002, 1002, 1046, 1046], "q = (0, 1/2, 0)": [65, 65, 68, 68, 74, 74, 96, 96, 100, 100, 104, 104, 109, 109, 129, 129, 133, 133, 139, 139, 146, 146, 162, 162, 182, 182, 183, 183, 198, 198, 200, 200, 223, 223, 233, 233, 240, 240, 256, 256, 258, 258, 287, 287, 294, 294, 304, 304, 333, 333, 349, 349, 376, 376, 378, 378, 389, 389, 407, 407, 417, 417, 432, 432, 456, 456, 476, 476, 491, 491, 503, 503, 531, 531, 557, 557, 560, 560, 566, 566, 855, 855, 861, 861, 868, 868, 878, 878, 931, 931, 944, 944, 1006, 1006, 1056, 1056], "q = (1/2, 0, 1/2)": [68, 68, 72, 72, 88, 88, 93, 93, 96, 96, 102, 102, 114, 114, 120, 120, 132, 132, 145, 145, 148, 148, 160, 160, 186, 186, 189, 189, 192, 192, 201, 201, 214, 214, 230, 230, 241, 241, 255, 255, 266, 266, 280, 280, 286, 286, 302, 302, 342, 342, 356, 356, 369, 369, 376, 376, 382, 382, 406, 406, 414, 414, 443, 443, 459, 459, 471, 471, 492, 492, 512, 512, 534, 534, 544, 544, 553, 553, 576, 576, 861, 861, 866, 866, 873, 873, 893, 893, 931, 931, 940, 940, 1014, 1014, 1028, 1028], "q = (0, 0, 1/2)": [69, 69, 79, 79, 89, 89, 93, 93, 99, 99, 104, 104, 116, 116, 123, 123, 136, 136, 144, 144, 146, 146, 154, 154, 181, 181, 187, 187, 194, 194, 205, 205, 214, 214, 231, 231, 240, 240, 253, 253, 264, 264, 275, 275, 293, 293, 303, 303, 340, 340, 352, 352, 367, 367, 376, 376, 395, 395, 405, 405, 412, 412, 430, 430, 461, 461, 480, 480, 498, 498, 507, 507, 533, 533, 547, 547, 559, 559, 567, 567, 855, 855, 871, 871, 873, 873, 887, 887, 935, 935, 951, 951, 1007, 1007, 1028, 1028]}, "dispersion_cm-1": {"(ζ, 0, 0)": {"ζ = 0": [0, 0, 0, 68, 71, 88, 90, 92, 93, 97, 99, 106, 106, 110, 112, 117, 132, "…", 974, 998, 1020, 1028, 1045], "ζ = 1/4*": [28, 33, 52, 70, 73, 83, 84, 93, 93, 96, 103, 104, 111, 111, 115, "…", 973, 999, 1021, 1028, 1047], "ζ = 1/2": [43, 57, 64, 68, 72, 80, 89, 95, 98, 99, 104, 106, 106, 110, 117, "…", 971, 999, 1022, 1027, 1048]}, "(0, ζ, 0)": {"ζ = 0": [0, 0, 0, 68, 71, 89, 90, 93, 93, 97, 99, 106, 106, 110, 112, 125, 132, "…", 947, 1020, 1028, 1028, 1044], "ζ = 1/4*": [38, 39, 50, 68, 81, 88, 92, 96, 98, 99, 101, 103, 108, 111, 114, "…", 949, 1011, 1013, 1046, 1052], "ζ = 1/2": [65, 65, 68, 68, 74, 74, 96, 96, 100, 100, 104, 104, 109, 109, 129, 129, 133, 133, 139, 139, 146, 146, 162, 162, 182, 182, 183, 183, 198, 198, "…", 878, 878, 931, 931, 944, 944, 1006, 1006, 1056, 1056]}, "(0, 0, ζ)": {"ζ = 0": [0, 0, 0, 68, 71, 88, 90, 92, 94, 97, 99, 106, 109, 110, 112, 117, 132, "…", 972, 998, 1020, 1028, 1029], "ζ = 1/4*": [42, 43, 71, 81, 85, 86, 90, 92, 97, 99, 102, 106, 107, 112, 113, "…", 966, 1000, 1015, 1028, 1028], "ζ = 1/2": [69, 69, 79, 79, 89, 89, 93, 93, 99, 99, 104, 104, 116, 116, 123, 123, 136, 136, 144, 144, 146, 146, 154, 154, 181, 181, 187, 187, 194, 194, "…", 887, 887, 935, 935, 951, 951, 1007, 1007, 1028, 1028]}}, "density_of_states": {"bin_width_cm-1": 100, "percent_of_modes": [10, 22, 17, 12, 12, 10, 0, 0, 8, 4, 4]}, "mean_frequency_cm-1": 392, "mean_frequency_by_element_cm-1": {"Gd": 135, "Si": 596, "O": 454}, "debye_temperature_of_the_mean_frequency_K": 751, "widest_gap_cm-1": 274, "branch_groups": [{"branches": 48, "range_cm-1": [0, 320], "kinetic_energy_percent": {"Gd": 49, "O": 44}}, {"branches": 32, "range_cm-1": [330, 576], "kinetic_energy_percent": {"O": 87, "Si": 12}}, {"branches": 8, "range_cm-1": [850, 915], "kinetic_energy_percent": {"O": 78, "Si": 22}}, {"branches": 4, "range_cm-1": [925, 987], "kinetic_energy_percent": {"O": 63, "Si": 37}}, {"branches": 4, "range_cm-1": [997, 1061], "kinetic_energy_percent": {"O": 59, "Si": 41}}], "zero_point_energy_meV_per_atom": 72.9, "vibrational_free_energy_meV_per_atom": {"50 K": 73, "100 K": 71, "200 K": 61, "298 K": 44, "600 K": -44, "1000 K": -213}, "vibrational_entropy_J_per_K_mol_atoms": {"50 K": 1.6, "100 K": 5.5, "200 K": 13.5, "298 K": 20.1, "600 K": 34.6, "1000 K": 46.5}, "isochoric_heat_capacity_J_per_K_mol_atoms": {"50 K": 3.4, "100 K": 8.3, "200 K": 14.8, "298 K": 18.3, "600 K": 22.6, "1000 K": 24.0}, "isochoric_specific_heat_at_298_K_J_per_g_K": 0.347, "mean_on_site_force_constant_N_per_m": {"Gd": 216, "Si": 748, "O": 255}, "rms_displacement_along_one_axis_at_298_K_Å": {"Gd": 0.069, "Si": 0.065, "O": 0.089}, "rms_displacement_along_one_axis_at_0_K_Å": {"Gd": 0.031, "Si": 0.04, "O": 0.058}, "rms_displacement_by_axis_at_298_K_Å": {"Gd": {"a": 0.069, "b": 0.072, "c": 0.064}, "Si": {"a": 0.061, "b": 0.069, "c": 0.065}, "O": {"a": 0.086, "b": 0.09, "c": 0.088}}}, "structure": {"cell": {"a": 9.138, "b": 7.045, "c": 6.749, "beta": 107.44}, "sites": [["Gd", "4e", 0.0258, 0.1246, 0.2338], ["Gd", "4e", 0.3858, 0.1462, 0.0831], ["Si", "4e", 0.2979, 0.5868, 0.039], ["O", "4e", 0.1152, 0.637, 0.9925], ["O", "4e", 0.1165, 0.1203, 0.948], ["O", "4e", 0.2949, 0.0695, 0.356], ["O", "4e", 0.3666, 0.0427, 0.7452], ["O", "4e", 0.404, 0.7311, 0.5494]], "relaxed_in": "r²SCAN", "starting_structure": "a calculated one from the Materials Project"}, "ground_state": {"method": "r²SCAN", "program": "dft", "energy_above_hull_meV_per_atom": 0, "magnetic_order": "antiferromagnetic", "kind_of_order_is_decided_in_this_method": false}, "notes_on_the_results": {"notes": ["The zone's boundary is listed only where a wave doubles the cell. The softest mode there has 77% of its kinetic energy on Gd and 18% on O, and moves the atoms mostly along c.", "The forces are those of its calculated antiferromagnetic order at 0 K.", "The remaining notes are on the crystal's structure and ground state.", "The magnetic order is undecided, since the lowest states are too close to rank with confidence.", "The gap depends on the order: in r²SCAN and on the same k-points, another state, with a net moment of 3.5 μB per formula unit, has a gap that is 0.08 eV narrower."]}, "run_times": {"this_property": ["r²SCAN single point, 217 runs (spin-polarised): from 25 s (32 atoms, 32 k-points) to 2.2 min (64 atoms, 16 k-points) on 16 vCPUs, summing to 4.3 h.", "PBEsol single point (32 atoms, 24 k-points, spin-polarised): 41 s on 4 vCPUs (AMD EPYC).", "PBEsol single point (32 atoms, 96 k-points, spin-polarised): 67 s on 16 vCPUs (Intel Xeon).", "PBEsol relaxation (32 atoms, 24 k-points, spin-polarised, 7 steps): 26 s on 16 vCPUs (AMD EPYC).", "PBEsol single point with band energies, 2 runs (32 atoms, 96 k-points, spin-polarised): 86 s (bands at 85 k-points) and 89 s (bands at 32 k-points) on 16 vCPUs (AMD EPYC).", "PBEsol DFPT permittivity and Born charges with their ground state (32 atoms, 24 k-points, 96-point k-mesh for the field's response in a reduced basis, spin-polarised): 7.2 min on 16 vCPUs (AMD EPYC).", "phonopy, phonon spectrum and thermal properties from given force constants (32 atoms): 11 s on 4 vCPUs (AMD EPYC).", "phonopy, phonon density of states from given force constants (32 atoms): 4 s on 4 vCPUs (AMD EPYC).", "phonopy, phonon dispersion from given force constants (32 atoms): 2 s on 4 vCPUs (AMD EPYC).", "Together these used 72 vCPU-hours."]}}